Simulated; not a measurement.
{"formula": "KMoP2O7", "space_group": "P2_1/c", "property": "electronic permittivity and Born charges", "method": {"name": "HSE06 perturbation theory, with the ions held, on the structure from r²SCAN+U (U = 2.7 eV on Mo), in its magnetic order", "program": "dft", "known_error": "In our tests of HSE06 on 15 magnetic insulators, beside four in which it gave no value or didn't finish, the electronic permittivity was typically 6% from the measured one, and no crystal's mean error was much over 10%, except in two compounds of Eu, whose values were 20 and 51% too high, but no tested crystal had a moment on a 4d or 5d metal."}, "notes": ["The indices and the reflectance, at normal incidence, hold well below the gap and above the vibrations, and the polarisability is by Clausius and Mossotti's relation. A single permittivity is a mean over directions, and the single index and the reflectance follow from the mean electronic permittivity. The principal indices are listed lowest first, and the birefringence is their spread.", "Tensors have x along a and y in the plane of a and b, and a Born tensor is that of the atom at its site's listed position, with a row for each direction of the field. An element's sites are numbered in the structure's order.", "The structure's stability wasn't tested in HSE06.", "The remaining notes are on the crystal's structure and ground state.", "The gap in r²SCAN+U may be too narrow, but a U on Mo or W can also open a gap in a crystal that is really a metal.", "r²SCAN+U can choose the wrong magnetic order, or give one to a crystal that really has none."], "values": {"electronic_permittivity": 2.7, "refractive_index": 1.64, "principal_refractive_indices": [1.622, 1.651, 1.659], "birefringence": 0.037, "reflectance_below_the_gap": 0.059, "electronic_polarisability_Å3_per_formula_unit": 13.4, "electronic_permittivity_tensor": [[2.64, 0, -0.02], [0, 2.75, 0], [-0.02, 0, 2.72]], "born_charges_e": [{"site": "K", "mean": 1.24, "tensor": [[1.3, -0.01, 0.06], [0, 1.2, 0.05], [0.07, 0.04, 1.21]]}, {"site": "Mo", "mean": 3.5, "tensor": [[3.04, -0.13, -0.12], [0.37, 3.8, -0.11], [0.01, -0.03, 3.67]]}, {"site": "P1", "mean": 3.83, "tensor": [[3.54, 0.88, 0.16], [0.34, 3.92, 0.14], [-0.9, 0.05, 4.02]]}, {"site": "P2", "mean": 3.8, "tensor": [[3.92, -0.51, -0.35], [-0.79, 3.67, 0.12], [0.3, 0.31, 3.81]]}, {"site": "O1", "mean": -1.83, "tensor": [[-2.04, 1.07, -0.36], [1.02, -2.07, 0.52], [-0.1, 0.39, -1.36]]}, {"site": "O2", "mean": -1.75, "tensor": [[-1.28, -0.6, 0], [-0.37, -2.73, 0.32], [0.08, 0.38, -1.25]]}, {"site": "O3", "mean": -1.78, "tensor": [[-0.96, -0.14, 0.21], [-0.09, -1.0, -0.03], [0.44, 0.03, -3.36]]}, {"site": "O4", "mean": -1.76, "tensor": [[-1.04, 0.04, -0.07], [0.04, -1.04, -0.2], [-0.43, -0.38, -3.19]]}, {"site": "O5", "mean": -1.75, "tensor": [[-2.64, -0.2, 0.62], [-0.1, -1.15, 0.15], [0.89, 0.19, -1.44]]}, {"site": "O6", "mean": -1.8, "tensor": [[-2.26, -1.08, -0.24], [-1.13, -2.1, -0.14], [-0.34, -0.12, -1.04]]}, {"site": "O7", "mean": -1.71, "tensor": [[-1.58, -0.66, 0.11], [-0.71, -2.49, 0.41], [-0.01, 0.4, -1.07]]}]}, "structure": {"cell": {"a": 7.395, "b": 10.463, "c": 8.411, "beta": 107.02}, "sites": [["K", "4e", 0.1738, 0.1753, 0.0591], ["Mo", "4e", 0.2333, 0.5996, 0.2602], ["P", "4e", 0.1318, 0.6011, 0.8259], ["P", "4e", 0.445, 0.6404, 0.6961], ["O", "4e", 0.0102, 0.0017, 0.2171], ["O", "4e", 0.0728, 0.7317, 0.7462], ["O", "4e", 0.1295, 0.5972, 0.0028], ["O", "4e", 0.3203, 0.6059, 0.5245], ["O", "4e", 0.345, 0.5739, 0.8229], ["O", "4e", 0.3574, 0.0847, 0.761], ["O", "4e", 0.4603, 0.7172, 0.2378]], "relaxed_in": "r²SCAN+U (U = 2.7 eV on Mo)", "starting_structure": "a measured one from the Crystallography Open Database"}, "ground_state": {"method": "r²SCAN+U", "program": "dft", "energy_above_hull_meV_per_atom": 0, "magnetic_order": "antiferromagnetic"}, "run_times": {"this_property": ["HSE06 single point (88 atoms, 4 k-points, spin-polarised): 6.8 min on 16 vCPUs (Intel Xeon).", "HSE06 DFPT permittivity and Born charges with their ground state (88 atoms, 4 k-points, further k-points of its own for the field's response, spin-polarised): 37 min on 32 vCPUs (Intel Xeon).", "Together these used 22 vCPU-hours."]}}